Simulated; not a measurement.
{"formula": "La2Pt4AuSb3", "space_group": "P-4m2", "property": "orbital make-up of the electronic states", "method": {"name": "r²SCAN, with Löwdin's projections of the states", "program": "our DFT code", "known_error": "In our tests on 61 crystals, our DFT code and VASP agreed within 0.05 eV on a centre and 1 point on a share nine times in ten, but another choice of orbitals often changes a share by 10 to 60% of itself, and typically moves a centre by 0.1 eV, or by 0.3 for an early metal's d and 0.7 for a metal's p."}, "notes": ["Our DFT code projects the states on free atoms' orbitals, made orthogonal by Löwdin's method, and our own script averages over energy, so counts and shares are approximate.", "A shell's centre is the mean energy of the middle 80% of its filled states, over all its element's atoms, and its marks are the means around their 10% and 90% points. Its count includes its share of the bonds, so a formally empty shell has one too.", "Energies are from the Fermi level, and states are counted down to −12 eV, or −17 for La 5d, Sb 5s and Sb 5p. A shell may have gaps between its marks, so its centre is a mean and needn't be a level. Weight in a distant band can pull a mark far out, and the centre too.", "Densities of states are of both spins, and are converged to about 5%, except beside narrow peaks and in dips. Those at the Fermi level are averaged over about 0.1 eV, so beside a steep edge they take in its tail.", "The rest of the states lies in shells that aren't named, such as most elements' outer s, or in no orbital, as between the atoms. Most metals' empty p shells aren't projected on, so their neighbours' counts and shares take in part of that weight.", "The d shell of La is wide enough to take in part of the neighbours' states, so its weight in the filled states and at the Fermi level can be too high.", "The f shell of La is empty in the free atom, so its count is mixed in from other states, and its weight in the filled states and at the Fermi level depends much on the projection.", "These states are calculated without spin–orbit coupling, which would split Au 5d, Pt 5d and Sb 5p."], "structure": {"cell": {"a": 4.64, "c": 10.428}, "sites": [["La", "2g", 0, 0.5, 0.247], ["Pt", "1a", 0, 0, 0], ["Pt", "1b", 0.5, 0.5, 0], ["Pt", "2g", 0, 0.5, 0.6269], ["Au", "1c", 0.5, 0.5, 0.5], ["Sb", "1d", 0, 0, 0.5], ["Sb", "2g", 0, 0.5, 0.8723]], "relaxed_in": "r²SCAN", "starting_structure": "a calculated one from the Alexandria database"}, "values": {"filled_shells": {"La 5d": {"electrons_per_atom": 2.1, "centre_eV": -2.69, "lower_mark_eV": -7.6, "upper_mark_eV": -0.3}, "La 4f": {"electrons_per_atom": 0.2, "centre_eV": -1.96, "lower_mark_eV": -5.2, "upper_mark_eV": -0.2}, "Pt 5d": {"electrons_per_atom": 9.1, "centre_eV": -3.56, "lower_mark_eV": -5.5, "upper_mark_eV": -1.6}, "Au 5d": {"electrons_per_atom": 9.7, "centre_eV": -4.54, "lower_mark_eV": -5.9, "upper_mark_eV": -2.1}, "Sb 5s": {"electrons_per_atom": 1.5, "centre_eV": -10.39, "lower_mark_eV": -11.3, "upper_mark_eV": -4.3}, "Sb 5p": {"electrons_per_atom": 3.4, "centre_eV": -4.13, "lower_mark_eV": -6.4, "upper_mark_eV": -0.8}}, "states_at_the_fermi_level_per_eV_per_atom": 0.39, "mean_states_per_eV_per_atom_in_ranges_from_the_fermi_level": {"−1.5 to 0 eV": 0.57, "−0.3 to 0 eV": 0.47, "0 to 0.3 eV": 0.35, "0 to 1.5 eV": 0.43}, "shares_at_the_fermi_level_percent": {"La 5d": 28, "Pt 5d": 26, "Sb 5p": 23, "La 4f": 5, "Sb 5s": 2, "Au 5d": 2, "the rest": 12}, "states_at_the_fermi_level_per_eV_per_atom_of_its_element": {"La 5d": 0.55, "La 4f": 0.1, "Pt 5d": 0.26, "Au 5d": 0.086, "Sb 5s": 0.031, "Sb 5p": 0.3}}, "ground_state": {"method": "r²SCAN", "program": "our DFT code", "energy_above_hull_meV_per_atom": 29, "magnetic_order": "none"}, "notes_on_the_results": {"notes": ["Within 1.5 eV of the Fermi level the density of states, per eV and atom and averaged over about 0.1 eV, is highest (0.81) at −1.10 eV. Within 1.5 eV of the Fermi level it is lowest (0.34) at +0.20 eV."]}, "run_times": {"this_property": ["Our DFT code, r²SCAN single point with density of states (10 atoms, 256 k-points, 1,372-point k-mesh for the density of states): 39 s on 16 vCPUs (AMD EPYC)."]}}